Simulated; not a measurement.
{"formula": "Sr2(O2)F2", "space_group": "C2/m", "property": "refractive index and optical absorption", "method": {"name": "r²SCAN by independent particles, moved to HSE06's gap, without excitons, local fields, phonons or spin–orbit coupling", "program": "dft", "known_error": "In our tests on 54 crystals with direct gaps over 1.2 eV, it missed the refractive index measured below the gap by 3% on average, while Abbe numbers were about a quarter too high, and absorption near the edge was often only half the measured."}, "notes": ["Coordinates of k are in the reciprocal axes of the conventional cell.", "The remaining notes are on the crystal's structure and ground state.", "The gap in r²SCAN is typically 20 to 30% too narrow, by our tests."], "structure": {"cell": {"a": 6.43, "b": 4.43, "c": 6.546, "beta": 93.71}, "sites": [["Sr", "4i", 0.1983, 0, 0.7594], ["O", "4g", 0, 0.3318, 0], ["F", "4i", 0.1845, 0, 0.3753]], "relaxed_in": "r²SCAN", "starting_structure": "a calculated one from the Open Quantum Materials Database"}, "values": {"refractive_index_at_long_wavelengths": 1.57, "electronic_permittivity": 2.48, "refractive_index_at_589_nm": 1.59, "refractive_index_at_589_nm_by_polarisation": {"at 35° from c": 1.54, "at 39° from a": 1.57, "along b": 1.64}, "birefringence_at_long_wavelengths": 0.094, "birefringence_at_589_nm": 0.097, "abbe_number": 75, "onset_of_direct_absorption_at_1_per_μm_eV": 6.02, "onset_above_band_gap_eV": 0.99, "onset_of_direct_absorption_at_10_per_μm_eV": 7.42, "direct_absorption_at_589_nm_per_μm": 0, "efficiency_of_an_ideal_solar_cell_0.5_μm_thick_by_direct_absorption_percent": 0.0}, "ground_state": {"method": "r²SCAN", "program": "dft", "energy_above_hull_meV_per_atom": 22, "magnetic_order": "none"}, "notes_on_the_results": {"notes": ["Every transition is moved up by 1.58 eV, which makes the least direct gap 5.34 eV, as in HSE06. The band gap in HSE06 is 5.04 eV, and without phonons nothing is absorbed between the two.", "The transition across r²SCAN's least direct gap, at a point near k = (0, 0.53, 0), is weak: its Kane energy 2|p|²/m is 0.03 eV, as a mean over polarisations. No transition at that point up to 3.0 eV higher has a mean Kane energy of 1 eV.", "Direct absorption that is under 1 per μm, but can still matter in a thick piece, begins at the least direct gap of 5.34 eV.", "Some polarisation reaches 1 per μm at 5.39 eV, and each has done so by 6.68 eV. But they don't all reach it at once until 7.34 eV.", "Up to 12 eV, the mean ε₂, smoothed, has peaks of 0.35 at 7.5 eV and 4.0 at 10.3 eV.", "The onsets share the error of HSE06's gap. In our tests on crystals other than halides to which it gave 4 to 6 eV, HSE06 missed 14 measured band gaps by 0.4 eV on average, nearly always too narrow, and 28 edges of absorption by as much, either way."]}, "run_times": {"this_property": ["HSE06 single point with band energies (6 atoms, 63 k-points, bands at 7 k-points): 7 s on 16 vCPUs (AMD EPYC).", "r²SCAN single point with independent-particle optics, 2 runs (6 atoms, 196 k-points): 8 s (1 k-point for the optics, 22 empty bands) and 2.6 min (30 empty bands) on 4 vCPUs (AMD EPYC).", "Together these used 13 vCPU-minutes."]}}